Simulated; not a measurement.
{"formula": "LaCuC", "space_group": "C2/m", "property": "band gap", "method": {"name": "HSE06, without phonons or spin–orbit coupling", "program": "dft", "known_error": "In our tests HSE06 closed several narrow gaps, of up to 0.3 eV, and an optical one of 0.75 eV. A zero can also be false where the real crystal has a lower symmetry."}, "values": {"band_gap_eV": 0.0}, "structure": {"cell": {"a": 7.521, "b": 4.016, "c": 7.728, "beta": 104.04}, "sites": [["La", "4i", 0.0812, 0, 0.288], ["Cu", "4i", 0.3399, 0, 0.0059], ["C", "4i", 0.415, 0, 0.4517]], "relaxed_in": "r²SCAN", "starting_structure": "a calculated one from the Alexandria database"}, "ground_state": {"method": "r²SCAN", "program": "dft", "energy_above_hull_meV_per_atom": 28, "band_gap_eV": 0.0, "magnetic_order": "none"}, "run_times": {"this_property": ["HSE06 single point with band energies (6 atoms, 144 k-points, bands at 11 k-points): 20 s on 16 vCPUs (AMD EPYC)."]}}